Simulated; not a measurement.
{"material": "Cu(111) on Pd₂Si(10−11) (Fe₂P structure)", "family": "metal films on silicides and a germanide", "design": {"metal": "Cu(111)", "substrate": "Pd2Si(10-11)"}, "interface": "Cu(111) on Pd₂Si(10−11) (Fe₂P structure)", "metal_structure": "fcc", "model": "A clean film on a clean face, at 0 K. It is strained to a common cell with at least six of its atoms to a layer, and never to a smaller one or a multiple of that, even where the two lattices match, so it usually meets the face at many different sites. The work of adhesion is the work to part them, or twice the metal's surface energy if that is less. The contact angle follows from it by the Young–Dupré equation.", "method": "r²SCAN+rVV10 with PAW at 450 eV, in the DFT code. The learned potential PET-MAD searched for the face's reconstruction and the film's placing, and DFT relaxed the lowest that it found, with the ceramic's lower half held and the film's outer layers rigid. There is no dipole correction. Each material's crystal and surface energy, and an insulator's band edges, were calculated once beforehand, and aren't among this design's timed runs.", "check_against_measurements": {"summary": "No measurement of wetting was found for these crystals, so the values are unchecked. On insulating oxides and halides, the same method's changes were 0.73 J/m² off, against 0.84 for predicting none.", "properties": {}}, "work_of_adhesion_J_per_m2": 2.77, "work_to_part_J_per_m2": 2.77, "work_to_part_before_sides_relax_J_per_m2": 3.15, "work_to_part_by_PET_MAD_J_per_m2": 2.26, "given_back_as_sides_relax_J_per_m2": {"film": 0.21, "ceramic": 0.17}, "contact_angle_degrees": 60, "metal_surface_energy_J_per_m2": 1.85, "ceramic_surface_energy_mean_of_both_faces_J_per_m2": 1.93, "first_layer_above_highest_ceramic_atom_angstrom": 1.74, "first_layer_to_nearest_ceramic_atom": {"Cu–Pd": {"least_angstrom": 2.39, "mean_angstrom": 2.63, "film_atoms": 15, "film_atoms_near_the_least": 12, "near_means_within_angstrom": 0.35}, "Cu–Si": {"least_angstrom": 2.34, "mean_angstrom": 2.81, "film_atoms": 15, "film_atoms_near_the_least": 9, "near_means_within_angstrom": 0.35}}, "in_the_top_angstrom_of_a_cell_of_the_bare_face": "2 Pd and 2 Si", "area_angstrom2": 85.1, "film_principal_strains": [0.0682, -0.0324], "angle_as_laid_between_film_shortest_in_plane_bond_and_face_shortest_repeat_degrees": 0.0, "k_mesh": [4, 2, 1], "crystals": ["Pd₂Si is indexed in P-62m, with a = 6.460 Å, c = 3.479 Å, as DFT relaxed it. It started from the Crystallography Open Database's entry 9017376, which PET-MAD relaxed first."], "structure_relaxed_by_PET_MAD": {"cell_angstrom": [[-4.493, 5.801, 0.0], [-10.181, -5.801, 0.0], [0.0, 0.0, 26.948]], "elements": ["Pd", "Pd", "Pd", "Pd", "Pd", "Pd", "Si", "Si", "Pd", "Pd", "Si", "Si", "Si", "Si", "Pd", "Pd", "Pd", "Pd", "Pd", "Pd", "Pd", "Pd", "Pd", "Pd", "Si", "Si", "Pd", "Pd", "Si", "Si", "Si", "Si", "Pd", "Pd", "Pd", "Pd", "Pd", "Pd", "Pd", "Pd", "Pd", "Pd", "Si", "Si", "Pd", "Pd", "Si", "Si", "Si", "Si", "Pd", "Pd", "Pd", "Pd", "Cu", "Cu", "Cu", "Cu", "Cu", "Cu", "Cu", "Cu", "Cu", "Cu", "Cu", "Cu", "Cu", "Cu", "Cu", "Cu", "Cu", "Cu", "Cu", "Cu", "Cu", "Cu", "Cu", "Cu", "Cu", "Cu", "Cu", "Cu", "Cu", "Cu", "Cu", "Cu", "Cu", "Cu", "Cu", "Cu", "Cu", "Cu", "Cu", "Cu", "Cu", "Cu", "Cu", "Cu", "Cu", "Cu", "Cu", "Cu", "Cu", "Cu", "Cu", "Cu", "Cu", "Cu", "Cu", "Cu", "Cu", "Cu", "Cu", "Cu"], "positions_angstrom": [[-10.584, -0.358, 5.5], [-3.247, -0.358, 5.5], [-5.583, 1.277, 5.825], [-8.427, -4.524, 5.825], [-11.185, -4.386, 6.166], [-8.341, 1.415, 6.166], [-9.874, -2.426, 6.376], [-7.03, 3.374, 6.376], [-12.352, -1.913, 6.878], [-5.015, -1.913, 6.878], [-3.288, 1.673, 6.707], [-10.625, 1.673, 6.707], [-14.265, -0.186, 7.255], [-6.928, -0.186, 7.255], [-4.877, 3.381, 7.457], [-7.721, -2.42, 7.457], [-9.458, -0.333, 8.05], [-2.121, -0.333, 8.05], [-4.834, 0.491, 8.306], [-12.172, 0.491, 8.306], [-10.018, -3.676, 8.591], [-7.174, 2.124, 8.591], [-2.618, 2.236, 9.062], [-9.955, 2.236, 9.062], [-11.46, -1.576, 9.264], [-4.123, -1.576, 9.264], [-3.916, 4.674, 9.714], [-6.746, -1.13, 9.721], [-4.967, 2.464, 9.808], [-7.789, -3.326, 9.808], [-1.329, 0.545, 10.264], [-8.67, 0.556, 10.261], [-9.459, -1.7, 10.64], [-6.618, 4.083, 10.666], [-3.799, 0.535, 10.916], [-11.152, 0.539, 10.947], [-6.57, 1.23, 11.131], [-9.403, -4.52, 11.085], [-11.735, -3.188, 11.718], [-8.903, 2.556, 11.779], [-4.296, 3.08, 12.2], [-7.106, -2.692, 12.253], [-13.063, -0.876, 11.959], [-5.567, -0.949, 11.917], [-8.366, -0.211, 12.908], [-0.819, -0.164, 12.931], [-9.457, -2.724, 12.996], [-6.622, 2.859, 13.046], [-2.816, 1.282, 13.238], [-10.301, 1.287, 13.327], [-11.057, -1.034, 13.24], [-3.479, -1.058, 13.177], [-5.328, 0.874, 13.446], [-8.388, -4.826, 13.496], [-17.934, -2.371, 15.329], [-20.525, -2.784, 15.141], [-11.376, 0.665, 15.456], [-14.34, 0.319, 15.403], [-16.856, 0.024, 15.294], [-19.426, -0.473, 15.47], [-21.945, -0.802, 15.244], [-12.92, 2.678, 15.349], [-15.671, 2.335, 14.793], [-18.362, 1.973, 15.317], [-16.517, -4.26, 15.526], [-19.01, -4.708, 15.279], [-14.336, 4.562, 15.392], [-12.751, -1.534, 15.202], [-15.413, -1.967, 15.008], [-16.486, -2.728, 17.376], [-19.138, -3.165, 17.316], [-10.05, 0.301, 17.42], [-12.787, -0.036, 17.358], [-15.438, -0.44, 17.378], [-17.987, -0.824, 17.395], [-20.658, -1.264, 17.373], [-11.558, 2.242, 17.364], [-14.277, 1.921, 17.313], [-16.842, 1.561, 17.28], [-19.482, 1.116, 17.403], [-17.67, -5.125, 17.41], [-13.043, 4.168, 17.382], [-15.771, 3.843, 17.265], [-13.91, -2.326, 17.292], [-15.092, -3.17, 19.392], [-17.727, -3.557, 19.392], [-8.683, -0.076, 19.392], [-11.319, -0.463, 19.392], [-13.954, -0.85, 19.392], [-16.589, -1.237, 19.392], [-19.225, -1.623, 19.392], [-10.181, 1.857, 19.392], [-12.816, 1.47, 19.392], [-15.452, 1.084, 19.392], [-18.087, 0.697, 19.392], [-20.723, 0.31, 19.392], [-11.679, 3.79, 19.392], [-14.314, 3.404, 19.392], [-16.95, 3.017, 19.392], [-17.847, -2.139, 21.448], [-20.482, -2.526, 21.448], [-11.439, 0.955, 21.448], [-14.074, 0.568, 21.448], [-16.71, 0.181, 21.448], [-19.345, -0.205, 21.448], [-21.98, -0.592, 21.448], [-12.936, 2.888, 21.448], [-15.572, 2.502, 21.448], [-18.207, 2.115, 21.448], [-16.349, -4.072, 21.448], [-18.985, -4.459, 21.448], [-14.434, 4.822, 21.448], [-12.576, -1.366, 21.448], [-15.212, -1.752, 21.448]]}, "structure_relaxed_by_DFT": {"cell_angstrom": [[-4.493, 5.801, 0.0], [-10.181, -5.801, 0.0], [0.0, 0.0, 26.948]], "elements": ["Pd", "Pd", "Pd", "Pd", "Pd", "Pd", "Si", "Si", "Pd", "Pd", "Si", "Si", "Si", "Si", "Pd", "Pd", "Pd", "Pd", "Pd", "Pd", "Pd", "Pd", "Pd", "Pd", "Si", "Si", "Pd", "Pd", "Si", "Si", "Si", "Si", "Pd", "Pd", "Pd", "Pd", "Pd", "Pd", "Pd", "Pd", "Pd", "Pd", "Si", "Si", "Pd", "Pd", "Si", "Si", "Si", "Si", "Pd", "Pd", "Pd", "Pd", "Cu", "Cu", "Cu", "Cu", "Cu", "Cu", "Cu", "Cu", "Cu", "Cu", "Cu", "Cu", "Cu", "Cu", "Cu", "Cu", "Cu", "Cu", "Cu", "Cu", "Cu", "Cu", "Cu", "Cu", "Cu", "Cu", "Cu", "Cu", "Cu", "Cu", "Cu", "Cu", "Cu", "Cu", "Cu", "Cu", "Cu", "Cu", "Cu", "Cu", "Cu", "Cu", "Cu", "Cu", "Cu", "Cu", "Cu", "Cu", "Cu", "Cu", "Cu", "Cu", "Cu", "Cu", "Cu", "Cu", "Cu", "Cu", "Cu", "Cu"], "positions_angstrom": [[-10.584, -0.358, 5.5], [-3.247, -0.358, 5.5], [-5.583, 1.277, 5.825], [-8.427, -4.524, 5.825], [-11.185, -4.386, 6.166], [-8.341, 1.415, 6.166], [-9.874, -2.426, 6.376], [-7.03, 3.374, 6.376], [-12.352, -1.913, 6.878], [-5.015, -1.913, 6.878], [-3.288, 1.673, 6.707], [-10.625, 1.673, 6.707], [-14.265, -0.186, 7.255], [-6.928, -0.186, 7.255], [-4.877, 3.381, 7.457], [-7.721, -2.42, 7.457], [-9.458, -0.333, 8.05], [-2.121, -0.333, 8.05], [-4.834, 0.491, 8.306], [-12.172, 0.491, 8.306], [-10.018, -3.676, 8.591], [-7.174, 2.124, 8.591], [-2.618, 2.236, 9.062], [-9.955, 2.236, 9.062], [-11.46, -1.576, 9.264], [-4.123, -1.576, 9.264], [-3.913, 4.685, 9.721], [-6.743, -1.114, 9.711], [-4.982, 2.482, 9.773], [-7.803, -3.312, 9.759], [-1.312, 0.563, 10.255], [-8.654, 0.568, 10.252], [-9.457, -1.675, 10.603], [-6.619, 4.108, 10.641], [-3.787, 0.556, 10.914], [-11.16, 0.541, 10.928], [-6.547, 1.235, 11.129], [-9.384, -4.497, 11.077], [-11.71, -3.154, 11.701], [-8.884, 2.57, 11.765], [-4.31, 3.09, 12.152], [-7.121, -2.67, 12.133], [-13.09, -0.846, 11.979], [-5.527, -0.955, 11.893], [-8.392, -0.199, 12.856], [-0.793, -0.154, 12.898], [-9.436, -2.638, 12.974], [-6.632, 2.832, 13.044], [-2.79, 1.315, 13.202], [-10.327, 1.332, 13.287], [-11.079, -0.98, 13.224], [-3.432, -1.043, 13.148], [-5.287, 0.877, 13.42], [-8.392, -4.758, 13.482], [-17.942, -2.377, 15.281], [-20.545, -2.788, 15.105], [-11.376, 0.645, 15.41], [-14.325, 0.273, 15.344], [-16.852, 0.024, 15.239], [-19.438, -0.496, 15.414], [-21.964, -0.8, 15.194], [-12.9, 2.69, 15.326], [-15.63, 2.31, 14.691], [-18.363, 1.968, 15.262], [-16.528, -4.273, 15.46], [-19.024, -4.708, 15.2], [-14.329, 4.547, 15.33], [-12.73, -1.567, 15.152], [-15.427, -1.984, 14.961], [-16.496, -2.741, 17.304], [-19.153, -3.168, 17.247], [-10.043, 0.292, 17.348], [-12.786, -0.045, 17.282], [-15.448, -0.452, 17.297], [-17.99, -0.828, 17.323], [-20.67, -1.26, 17.302], [-11.55, 2.233, 17.3], [-14.283, 1.909, 17.236], [-16.849, 1.559, 17.215], [-19.486, 1.108, 17.329], [-17.685, -5.123, 17.33], [-13.042, 4.166, 17.319], [-15.767, 3.836, 17.201], [-13.92, -2.334, 17.225], [-15.084, -3.166, 19.305], [-17.719, -3.553, 19.305], [-8.676, -0.072, 19.305], [-11.311, -0.459, 19.305], [-13.946, -0.846, 19.305], [-16.582, -1.233, 19.305], [-19.217, -1.619, 19.305], [-10.174, 1.861, 19.305], [-12.809, 1.474, 19.305], [-15.444, 1.088, 19.305], [-18.08, 0.701, 19.305], [-20.715, 0.314, 19.305], [-11.671, 3.794, 19.305], [-14.307, 3.408, 19.305], [-16.942, 3.021, 19.305], [-17.84, -2.135, 21.361], [-20.475, -2.522, 21.361], [-11.431, 0.959, 21.361], [-14.066, 0.572, 21.361], [-16.702, 0.185, 21.361], [-19.337, -0.201, 21.361], [-21.973, -0.588, 21.361], [-12.929, 2.892, 21.361], [-15.564, 2.506, 21.361], [-18.2, 2.119, 21.361], [-16.342, -4.068, 21.361], [-18.977, -4.455, 21.361], [-14.427, 4.826, 21.361], [-12.569, -1.362, 21.361], [-15.204, -1.748, 21.361]]}, "run_times": ["search of a film's placings with PET-MAD (114 atoms): 85 s on 16 vCPUs (AMD EPYC).", "r²SCAN+rVV10 relaxation of a slab, 5 runs (54 to 114 atoms): 70 to 458 s each on 16 vCPUs (AMD EPYC, Intel Xeon)."]}